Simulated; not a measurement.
{"material": "amorphous Ge₀.₈Al₀.₂O₁.₉ on GaN", "family": "amorphous insulators on GaN and silicon carbide", "design": {"channel": "GaN", "host": "Ge", "guest": "Al", "share": 0.2, "nitrogen": 0}, "what": "one periodic stack of amorphous Ge₀.₈Al₀.₂O₁.₉ and GaN(0001), with two interfaces", "formula": "Al8Ga120Ge32H18N120O85", "method": "Quenched from the melt with the learned potential PET-MAD, and partly relaxed in r²SCAN with the channel's inner planes held. The barriers use this stack's line-up, HSE06 edges for the channel, and dielectric-dependent PBE0 edges for the vibrating glass. The channel is two mirrored halves, whose backs are capped with hydrogen and face each other across a gap.", "check_against_measurements": {"summary": "Barriers for holes were compared with 18 photoemission values from three groups, mostly of simple oxides on GaN. A change of insulator within one group's values was 0.63 eV off, against 1.03 eV for predicting no change, but among the metal oxides alone it was hardly better than predicting no change. Barriers for electrons failed the same check (1.6 eV off, no better than no change), and oxynitrides, the interface's own dipole and the other properties are unchecked.", "properties": {"barrier for holes": {"bar": "missed, with an error in a change of 0.63 eV, where 0.5 was allowed and predicting no change gives 1.03", "least_change_taken_as_resolved": "0.65 eV"}}, "failed": {"barrier for electrons": "an error in a change of 1.63 eV, against a bar of 0.50 and 1.60 for predicting no change"}}, "known_limit": "Against 12 measured cases on GaN and SiC, ten of this method's conduction edges were within about 0.8 eV, as often high as low. MgO's was about 3 eV too low, and that of an oxide of Al and Ti 1.5 eV too high. So a change in the barrier for electrons between insulators was no better than predicting none.", "caveats": ["By our own rule, a cell is partly crystallised if its cations' strongest Bragg peak is over half a perfect crystal's. Glassy ones have 0.15 to 0.4 of it, and some lie between.", "The hybrid's gaps of these glasses can miss those of real films by about 2 eV either way. Silica's is 9.9 eV against a measured 8.9 (Afanas'ev and Stesmans, 2000), and MgO's barriers on GaN are 2.3 eV for holes and 0.1 for electrons, against a measured 1.2 and 2.8 (Supardan and colleagues, 2019)."], "quench_ps": 13.8, "partly_crystallised": false, "strongest_bragg_peak_of_the_cations": 0.215, "barriers_ev": {"electrons": 1.369, "holes": 2.035}, "r2scan_gap_at_one_k_point_ev": 2.414, "largest_force_left_ev_angstrom": 0.129, "structure_from_learned_potential": {"lattice_angstrom": [[9.567, 5.524, 0.0], [-9.567, 5.524, 0.0], [0.0, 0.0, 47.771]], "sites_fractional": [["Ga", 0.0069, 0.5053, 0.5866], ["Ga", 0.1679, 0.837, 0.5884], ["Ga", 0.9942, 0.9976, 0.5873], ["Ga", 0.1612, 0.3326, 0.5896], ["Ga", 0.3321, 0.6663, 0.5865], ["Ga", 0.3308, 0.169, 0.5876], ["Ga", 0.4997, 0.5023, 0.5853], ["Ga", 0.6679, 0.8364, 0.5859], ["Ga", 0.4975, 0.999, 0.589], ["Ga", 0.6675, 0.332, 0.5866], ["Ga", 0.8343, 0.6655, 0.5862], ["Ga", 0.8287, 0.1662, 0.585], ["N", 0.1719, 0.6753, 0.5729], ["N", 0.3339, 0.0046, 0.5745], ["N", 0.1627, 0.1662, 0.5751], ["N", 0.3295, 0.4963, 0.5738], ["N", 0.5012, 0.8358, 0.5739], ["N", 0.5012, 0.3354, 0.5744], ["N", 0.6675, 0.6687, 0.5733], ["N", 0.8315, 0.0004, 0.5728], ["N", 0.6592, 0.1645, 0.573], ["N", 0.8348, 0.4973, 0.5736], ["N", 0.0004, 0.8333, 0.5741], ["N", 0.9977, 0.3328, 0.5736], ["Ga", 0.1676, 0.6685, 0.5328], ["Ga", 0.3337, 0.0005, 0.5336], ["Ga", 0.166, 0.167, 0.5338], ["Ga", 0.3319, 0.499, 0.5331], ["Ga", 0.5002, 0.8343, 0.5332], ["Ga", 0.5002, 0.3331, 0.5331], ["Ga", 0.667, 0.6672, 0.5326], ["Ga", 0.8332, 0.9999, 0.5325], ["Ga", 0.6648, 0.1658, 0.5327], ["Ga", 0.8338, 0.4991, 0.5329], ["Ga", 0.0008, 0.8335, 0.5332], ["Ga", 0.0003, 0.3335, 0.5331], ["N", 0.0, 0.5, 0.5196], ["N", 0.1667, 0.8333, 0.5196], ["N", 0.0, 0.0, 0.5196], ["N", 0.1667, 0.3333, 0.5196], ["N", 0.3333, 0.6667, 0.5196], ["N", 0.3333, 0.1667, 0.5196], ["N", 0.5, 0.5, 0.5196], ["N", 0.6667, 0.8333, 0.5196], ["N", 0.5, 0.0, 0.5196], ["N", 0.6667, 0.3333, 0.5196], ["N", 0.8333, 0.6667, 0.5196], ["N", 0.8333, 0.1667, 0.5196], ["Ga", 0.0, 0.5, 0.4786], ["Ga", 0.1667, 0.8333, 0.4786], ["Ga", 0.0, 0.0, 0.4786], ["Ga", 0.1667, 0.3333, 0.4786], ["Ga", 0.3333, 0.6667, 0.4786], ["Ga", 0.3333, 0.1667, 0.4786], ["Ga", 0.5, 0.5, 0.4786], ["Ga", 0.6667, 0.8333, 0.4786], ["Ga", 0.5, 0.0, 0.4786], ["Ga", 0.6667, 0.3333, 0.4786], ["Ga", 0.8333, 0.6667, 0.4786], ["Ga", 0.8333, 0.1667, 0.4786], ["N", 0.1667, 0.6667, 0.4652], ["N", 0.3333, 1.0, 0.4652], ["N", 0.1667, 0.1667, 0.4652], ["N", 0.3333, 0.5, 0.4652], ["N", 0.5, 0.8333, 0.4652], ["N", 0.5, 0.3333, 0.4652], ["N", 0.6667, 0.6667, 0.4652], ["N", 0.8333, 1.0, 0.4652], ["N", 0.6667, 0.1667, 0.4652], ["N", 0.8333, 0.5, 0.4652], ["N", 0.0, 0.8333, 0.4652], ["N", 1.0, 0.3333, 0.4652], ["Ga", 0.1667, 0.6667, 0.4242], ["Ga", 0.3333, 1.0, 0.4242], ["Ga", 0.1667, 0.1667, 0.4242], ["Ga", 0.3333, 0.5, 0.4242], ["Ga", 0.5, 0.8333, 0.4242], ["Ga", 0.5, 0.3333, 0.4242], ["Ga", 0.6667, 0.6667, 0.4242], ["Ga", 0.8333, 1.0, 0.4242], ["Ga", 0.6667, 0.1667, 0.4242], ["Ga", 0.8333, 0.5, 0.4242], ["Ga", 0.0, 0.8333, 0.4242], ["Ga", 1.0, 0.3333, 0.4242], ["N", 0.0, 0.5, 0.4108], ["N", 0.1667, 0.8333, 0.4108], ["N", 0.0, 0.0, 0.4108], ["N", 0.1667, 0.3333, 0.4108], ["N", 0.3333, 0.6667, 0.4108], ["N", 0.3333, 0.1667, 0.4108], ["N", 0.5, 0.5, 0.4108], ["N", 0.6667, 0.8333, 0.4108], ["N", 0.5, 0.0, 0.4108], ["N", 0.6667, 0.3333, 0.4108], ["N", 0.8333, 0.6667, 0.4108], ["N", 0.8333, 0.1667, 0.4108], ["Ga", 0.0, 0.5, 0.3699], ["Ga", 0.1667, 0.8333, 0.3699], ["Ga", 0.0, 0.0, 0.3699], ["Ga", 0.1667, 0.3333, 0.3699], ["Ga", 0.3333, 0.6667, 0.3699], ["Ga", 0.3333, 0.1667, 0.3699], ["Ga", 0.5, 0.5, 0.3699], ["Ga", 0.6667, 0.8333, 0.3699], ["Ga", 0.5, 0.0, 0.3699], ["Ga", 0.6667, 0.3333, 0.3699], ["Ga", 0.8333, 0.6667, 0.3699], ["Ga", 0.8333, 0.1667, 0.3699], ["N", 0.1667, 0.6667, 0.3565], ["N", 0.3333, 1.0, 0.3565], ["N", 0.1667, 0.1667, 0.3565], ["N", 0.3333, 0.5, 0.3565], ["N", 0.5, 0.8333, 0.3565], ["N", 0.5, 0.3333, 0.3565], ["N", 0.6667, 0.6667, 0.3565], ["N", 0.8333, 1.0, 0.3565], ["N", 0.6667, 0.1667, 0.3565], ["N", 0.8333, 0.5, 0.3565], ["N", 0.0, 0.8333, 0.3565], ["N", 1.0, 0.3333, 0.3565], ["H", 0.3333, 1.0, 0.3351], ["H", 0.1667, 0.1667, 0.3351], ["H", 0.3333, 0.5, 0.3351], ["H", 0.5, 0.8333, 0.3351], ["H", 0.6667, 0.6667, 0.3351], ["H", 0.6667, 0.1667, 0.3351], ["H", 0.8333, 0.5, 0.3351], ["H", 0.0, 0.8333, 0.3351], ["H", 1.0, 0.3333, 0.3351], ["Ga", 0.0049, 0.5005, 0.9987], ["Ga", 0.1682, 0.8284, 0.0031], ["Ga", 0.0127, 0.0004, 0.0023], ["Ga", 0.1825, 0.3389, 0.9975], ["Ga", 0.3401, 0.6733, 0.0012], ["Ga", 0.3565, 0.1693, 0.0007], ["Ga", 0.5065, 0.5103, 0.0008], ["Ga", 0.6741, 0.838, 0.9996], ["Ga", 0.5051, 0.0181, 0.0004], ["Ga", 0.6536, 0.3188, 0.0001], ["Ga", 0.8358, 0.6669, 0.9964], ["Ga", 0.8465, 0.1713, 0.0013], ["N", 0.1678, 0.6635, 0.0149], ["N", 0.331, 0.9941, 0.0153], ["N", 0.1814, 0.1694, 0.0118], ["N", 0.3383, 0.5062, 0.014], ["N", 0.5092, 0.846, 0.0122], ["N", 0.5049, 0.3449, 0.0149], ["N", 0.6757, 0.6737, 0.0132], ["N", 0.8454, 0.0044, 0.0135], ["N", 0.682, 0.1695, 0.0144], ["N", 0.8296, 0.4931, 0.0103], ["N", 0.0019, 0.8302, 0.0142], ["N", 0.013, 0.3369, 0.0122], ["Ga", 0.1667, 0.6657, 0.0549], ["Ga", 0.3328, 0.9992, 0.0553], ["Ga", 0.1693, 0.168, 0.0536], ["Ga", 0.3336, 0.5003, 0.0543], ["Ga", 0.5016, 0.8354, 0.0537], ["Ga", 0.5007, 0.3352, 0.0549], ["Ga", 0.6686, 0.6676, 0.0538], ["Ga", 0.8344, 0.0003, 0.0544], ["Ga", 0.6687, 0.1671, 0.0548], ["Ga", 0.8328, 0.4994, 0.0527], ["Ga", 0.9993, 0.832, 0.0546], ["Ga", 0.0027, 0.3347, 0.0536], ["N", 0.0, 0.5, 0.0678], ["N", 0.1667, 0.8333, 0.0678], ["N", 0.0, 0.0, 0.0678], ["N", 0.1667, 0.3333, 0.0678], ["N", 0.3333, 0.6667, 0.0678], ["N", 0.3333, 0.1667, 0.0678], ["N", 0.5, 0.5, 0.0678], ["N", 0.6667, 0.8333, 0.0678], ["N", 0.5, 0.0, 0.0678], ["N", 0.6667, 0.3333, 0.0678], ["N", 0.8333, 0.6667, 0.0678], ["N", 0.8333, 0.1667, 0.0678], ["Ga", 0.0, 0.5, 0.1087], ["Ga", 0.1667, 0.8333, 0.1087], ["Ga", 0.0, 0.0, 0.1087], ["Ga", 0.1667, 0.3333, 0.1087], ["Ga", 0.3333, 0.6667, 0.1087], ["Ga", 0.3333, 0.1667, 0.1087], ["Ga", 0.5, 0.5, 0.1087], ["Ga", 0.6667, 0.8333, 0.1087], ["Ga", 0.5, 0.0, 0.1087], ["Ga", 0.6667, 0.3333, 0.1087], ["Ga", 0.8333, 0.6667, 0.1087], ["Ga", 0.8333, 0.1667, 0.1087], ["N", 0.1667, 0.6667, 0.1221], ["N", 0.3333, 1.0, 0.1221], ["N", 0.1667, 0.1667, 0.1221], ["N", 0.3333, 0.5, 0.1221], ["N", 0.5, 0.8333, 0.1221], ["N", 0.5, 0.3333, 0.1221], ["N", 0.6667, 0.6667, 0.1221], ["N", 0.8333, 1.0, 0.1221], ["N", 0.6667, 0.1667, 0.1221], ["N", 0.8333, 0.5, 0.1221], ["N", 0.0, 0.8333, 0.1221], ["N", 1.0, 0.3333, 0.1221], ["Ga", 0.1667, 0.6667, 0.1631], ["Ga", 0.3333, 1.0, 0.1631], ["Ga", 0.1667, 0.1667, 0.1631], ["Ga", 0.3333, 0.5, 0.1631], ["Ga", 0.5, 0.8333, 0.1631], ["Ga", 0.5, 0.3333, 0.1631], ["Ga", 0.6667, 0.6667, 0.1631], ["Ga", 0.8333, 1.0, 0.1631], ["Ga", 0.6667, 0.1667, 0.1631], ["Ga", 0.8333, 0.5, 0.1631], ["Ga", 0.0, 0.8333, 0.1631], ["Ga", 1.0, 0.3333, 0.1631], ["N", 0.0, 0.5, 0.1765], ["N", 0.1667, 0.8333, 0.1765], ["N", 0.0, 0.0, 0.1765], ["N", 0.1667, 0.3333, 0.1765], ["N", 0.3333, 0.6667, 0.1765], ["N", 0.3333, 0.1667, 0.1765], ["N", 0.5, 0.5, 0.1765], ["N", 0.6667, 0.8333, 0.1765], ["N", 0.5, 0.0, 0.1765], ["N", 0.6667, 0.3333, 0.1765], ["N", 0.8333, 0.6667, 0.1765], ["N", 0.8333, 0.1667, 0.1765], ["Ga", 0.0, 0.5, 0.2175], ["Ga", 0.1667, 0.8333, 0.2175], ["Ga", 0.0, 0.0, 0.2175], ["Ga", 0.1667, 0.3333, 0.2175], ["Ga", 0.3333, 0.6667, 0.2175], ["Ga", 0.3333, 0.1667, 0.2175], ["Ga", 0.5, 0.5, 0.2175], ["Ga", 0.6667, 0.8333, 0.2175], ["Ga", 0.5, 0.0, 0.2175], ["Ga", 0.6667, 0.3333, 0.2175], ["Ga", 0.8333, 0.6667, 0.2175], ["Ga", 0.8333, 0.1667, 0.2175], ["N", 0.1667, 0.6667, 0.2309], ["N", 0.3333, 1.0, 0.2309], ["N", 0.1667, 0.1667, 0.2309], ["N", 0.3333, 0.5, 0.2309], ["N", 0.5, 0.8333, 0.2309], ["N", 0.5, 0.3333, 0.2309], ["N", 0.6667, 0.6667, 0.2309], ["N", 0.8333, 1.0, 0.2309], ["N", 0.6667, 0.1667, 0.2309], ["N", 0.8333, 0.5, 0.2309], ["N", 0.0, 0.8333, 0.2309], ["N", 1.0, 0.3333, 0.2309], ["H", 0.3333, 1.0, 0.2522], ["H", 0.1667, 0.1667, 0.2522], ["H", 0.3333, 0.5, 0.2522], ["H", 0.5, 0.8333, 0.2522], ["H", 0.6667, 0.6667, 0.2522], ["H", 0.6667, 0.1667, 0.2522], ["H", 0.8333, 0.5, 0.2522], ["H", 0.0, 0.8333, 0.2522], ["H", 1.0, 0.3333, 0.2522], ["O", 0.1431, 0.3283, 0.6278], ["O", 0.4177, 0.328, 0.6722], ["O", 0.7594, 0.9758, 0.7693], ["O", 0.8786, 0.0577, 0.9152], ["O", 0.4431, 0.695, 0.7999], ["Ge", 0.4597, 0.8706, 0.7323], ["O", 0.7513, 0.3051, 0.8592], ["Ge", 0.5554, 0.9803, 0.8997], ["O", 0.8194, 0.7802, 0.67], ["O", 0.9604, 0.9747, 0.6247], ["O", 0.6627, 0.0216, 0.8699], ["O", 0.3469, 0.5332, 0.9149], ["Ge", 0.2491, 0.2889, 0.7713], ["Ge", 0.8402, 0.4179, 0.8875], ["O", 0.0457, 0.6725, 0.8179], ["O", 0.9565, 0.5839, 0.8761], ["O", 0.0074, 0.9828, 0.9614], ["Ge", 0.3736, 0.0938, 0.7092], ["O", 0.8994, 0.2187, 0.7807], ["O", 0.358, 0.9492, 0.726], ["O", 0.796, 0.4238, 0.7149], ["O", 0.1039, 0.2078, 0.7503], ["Ge", 0.0857, 0.4303, 0.6462], ["O", 0.5129, 0.5332, 0.9633], ["O", 0.2563, 0.1425, 0.7187], ["O", 0.9171, 0.7984, 0.8468], ["O", 0.6244, 0.6177, 0.8995], ["O", 0.6576, 0.0761, 0.8155], ["O", 0.9123, 0.3443, 0.6593], ["O", 0.5375, 0.2601, 0.8163], ["Ge", 0.6374, 0.4091, 0.7047], ["Ge", 0.2686, 0.18, 0.6601], ["Ge", 0.7511, 0.1569, 0.8461], ["O", 0.3491, 0.2016, 0.773], ["Al", 0.0823, 0.027, 0.7087], ["O", 0.5053, 0.5007, 0.8218], ["O", 0.1886, 0.5028, 0.6753], ["Al", 0.3325, 0.6492, 0.6881], ["O", 0.1777, 0.3076, 0.8036], ["O", 0.4906, 0.6738, 0.6744], ["Ge", 0.1851, 0.6696, 0.9493], ["O", 0.4605, 0.6764, 0.8613], ["Ge", 0.9988, 0.195, 0.809], ["O", 0.8718, 0.1614, 0.9612], ["Ge", 0.5818, 0.441, 0.9016], ["O", 0.6661, 0.8134, 0.6266], ["Ge", 0.1096, 0.7398, 0.6933], ["O", 0.6454, 0.7121, 0.7578], ["O", 0.0392, 0.5175, 0.9608], ["Ge", 0.8957, 0.6124, 0.7978], ["Ge", 0.9143, 0.5614, 0.7355], ["O", 0.5179, 0.5136, 0.6255], ["Ge", 0.8601, 0.9915, 0.9494], ["O", 0.6573, 0.149, 0.6749], ["Ge", 0.7495, 0.234, 0.6448], ["O", 0.5035, 0.1672, 0.9775], ["O", 0.8117, 0.6198, 0.6227], ["Ge", 0.5056, 0.6609, 0.6396], ["O", 0.1025, 0.8858, 0.6996], ["O", 0.8727, 0.6968, 0.9596], ["O", 0.5449, 0.3724, 0.8678], ["O", 0.3536, 0.2162, 0.6259], ["Al", 0.5991, 0.8139, 0.7822], ["O", 0.3395, 0.6953, 0.9635], ["O", 0.7704, 0.525, 0.8238], ["O", 0.2182, 0.3308, 0.9599], ["Ge", 0.4925, 0.6625, 0.8969], ["Ge", 0.5163, 0.6616, 0.8282], ["O", 0.4, 0.9836, 0.8991], ["Al", 0.8706, 0.8575, 0.8177], ["O", 0.9735, 0.0281, 0.8075], ["O", 0.6469, 0.3065, 0.627], ["O", 0.0983, 0.8873, 0.9142], ["O", 0.5401, 0.2337, 0.7137], ["O", 0.0732, 0.5417, 0.6219], ["Ge", 0.8361, 0.1887, 0.9244], ["O", 0.1046, 0.1076, 0.6739], ["O", 0.885, 0.7646, 0.7863], ["Ge", 0.7017, 0.1015, 0.78], ["O", 0.9263, 0.3439, 0.9065], ["Ge", 0.7395, 0.0788, 0.6963], ["O", 0.9789, 0.6326, 0.6697], ["O", 0.4328, 0.3391, 0.9216], ["O", 0.5681, 0.5108, 0.7163], ["O", 0.8593, 0.6814, 0.731], ["Ge", 0.3715, 0.435, 0.9414], ["Al", 0.8375, 0.7974, 0.7508], ["Ge", 0.8278, 0.9142, 0.6485], ["O", 0.6254, 0.1944, 0.7654], ["O", 0.1875, 0.8348, 0.8628], ["O", 0.5392, 0.8242, 0.9115], ["O", 0.681, 0.4764, 0.6688], ["Al", 0.0252, 0.8337, 0.9471], ["O", 0.9122, 0.5175, 0.7707], ["Al", 0.5334, 0.3737, 0.6433], ["O", 0.934, 0.9614, 0.733], ["Ge", 0.5406, 0.5277, 0.7516], ["O", 0.1639, 0.816, 0.9637], ["O", 0.1769, 0.8692, 0.6267], ["Ge", 0.595, 0.4181, 0.8336], ["Ge", 0.3219, 0.9153, 0.6473], ["O", 0.5196, 0.9116, 0.7671], ["O", 0.6556, 0.1166, 0.9237], ["O", 0.7037, 0.8627, 0.9615], ["Ge", 0.2213, 0.8555, 0.8985], ["O", 0.7258, 0.4256, 0.9118], ["O", 0.0849, 0.6334, 0.7223], ["Ge", 0.0184, 0.721, 0.8515], ["O", 0.9299, 0.2166, 0.8405], ["O", 0.3419, 0.0582, 0.6703], ["Al", 0.9206, 0.1087, 0.7494], ["O", 0.275, 0.7835, 0.675], ["O", 0.2027, 0.7009, 0.9136], ["Ge", 0.5269, 0.2648, 0.78], ["O", 0.5975, 0.9266, 0.7086], ["O", 0.6187, 0.4426, 0.7689], ["O", 0.7725, 0.1284, 0.6213], ["O", 0.8489, 0.1679, 0.7236], ["O", 0.3678, 0.6644, 0.6237], ["O", 0.3619, 0.6971, 0.7233], ["O", 0.8283, 0.0315, 0.672], ["Ge", 0.8365, 0.6405, 0.6578], ["O", 0.6893, 0.803, 0.8164], ["O", 0.3666, 0.4596, 0.7595], ["O", 0.4719, 0.9734, 0.6278]]}, "structure_after_r2scan": {"lattice_angstrom": [[9.567, 5.524, 0.0], [-9.567, 5.524, 0.0], [0.0, 0.0, 47.771]], "sites_fractional": [["Ga", 0.0037, 0.5016, 0.5868], ["Ga", 0.1636, 0.8331, 0.5882], ["Ga", 0.99, 0.9933, 0.5878], ["Ga", 0.1575, 0.3288, 0.5898], ["Ga", 0.3285, 0.6626, 0.5866], ["Ga", 0.3266, 0.1649, 0.5874], ["Ga", 0.4958, 0.4985, 0.5854], ["Ga", 0.6638, 0.8324, 0.5861], ["Ga", 0.4933, 0.9947, 0.5892], ["Ga", 0.6638, 0.3282, 0.5866], ["Ga", 0.8299, 0.661, 0.5863], ["Ga", 0.825, 0.1622, 0.5851], ["N", 0.1685, 0.6717, 0.5731], ["N", 0.3304, 0.0008, 0.5745], ["N", 0.1584, 0.1621, 0.5753], ["N", 0.3259, 0.4927, 0.5739], ["N", 0.4978, 0.8323, 0.574], ["N", 0.4977, 0.332, 0.5744], ["N", 0.6637, 0.6652, 0.5734], ["N", 0.8278, 0.9964, 0.573], ["N", 0.6554, 0.1605, 0.5731], ["N", 0.8318, 0.4937, 0.5737], ["N", 0.9959, 0.8294, 0.5742], ["N", 0.9942, 0.3292, 0.5737], ["Ga", 0.1674, 0.6683, 0.5328], ["Ga", 0.3335, 0.0002, 0.5336], ["Ga", 0.1657, 0.1668, 0.5339], ["Ga", 0.3316, 0.4987, 0.5331], ["Ga", 0.5, 0.8341, 0.5332], ["Ga", 0.5001, 0.333, 0.533], ["Ga", 0.6669, 0.6671, 0.5326], ["Ga", 0.833, 0.9996, 0.5326], ["Ga", 0.6645, 0.1655, 0.5328], ["Ga", 0.8336, 0.4989, 0.533], ["Ga", 0.0005, 0.8333, 0.5333], ["Ga", 0.0001, 0.3333, 0.5332], ["N", 0.0, 0.5, 0.5196], ["N", 0.1667, 0.8333, 0.5196], ["N", 0.0, 0.0, 0.5196], ["N", 0.1667, 0.3333, 0.5196], ["N", 0.3333, 0.6667, 0.5196], ["N", 0.3333, 0.1667, 0.5196], ["N", 0.5, 0.5, 0.5196], ["N", 0.6667, 0.8333, 0.5196], ["N", 0.5, 0.0, 0.5196], ["N", 0.6667, 0.3333, 0.5196], ["N", 0.8333, 0.6667, 0.5196], ["N", 0.8333, 0.1667, 0.5196], ["Ga", 0.0, 0.5, 0.4786], ["Ga", 0.1667, 0.8333, 0.4786], ["Ga", 0.0, 0.0, 0.4786], ["Ga", 0.1667, 0.3333, 0.4786], ["Ga", 0.3333, 0.6667, 0.4786], ["Ga", 0.3333, 0.1667, 0.4786], ["Ga", 0.5, 0.5, 0.4786], ["Ga", 0.6667, 0.8333, 0.4786], ["Ga", 0.5, 0.0, 0.4786], ["Ga", 0.6667, 0.3333, 0.4786], ["Ga", 0.8333, 0.6667, 0.4786], ["Ga", 0.8333, 0.1667, 0.4786], ["N", 0.1667, 0.6667, 0.4652], ["N", 0.3333, 1.0, 0.4652], ["N", 0.1667, 0.1667, 0.4652], ["N", 0.3333, 0.5, 0.4652], ["N", 0.5, 0.8333, 0.4652], ["N", 0.5, 0.3333, 0.4652], ["N", 0.6667, 0.6667, 0.4652], ["N", 0.8333, 1.0, 0.4652], ["N", 0.6667, 0.1667, 0.4652], ["N", 0.8333, 0.5, 0.4652], ["N", 0.0, 0.8333, 0.4652], ["N", 1.0, 0.3333, 0.4652], ["Ga", 0.1667, 0.6667, 0.4242], ["Ga", 0.3333, 1.0, 0.4242], ["Ga", 0.1667, 0.1667, 0.4242], ["Ga", 0.3333, 0.5, 0.4242], ["Ga", 0.5, 0.8333, 0.4242], ["Ga", 0.5, 0.3333, 0.4242], ["Ga", 0.6667, 0.6667, 0.4242], ["Ga", 0.8333, 1.0, 0.4242], ["Ga", 0.6667, 0.1667, 0.4242], ["Ga", 0.8333, 0.5, 0.4242], ["Ga", 0.0, 0.8333, 0.4242], ["Ga", 1.0, 0.3333, 0.4242], ["N", 0.0, 0.5, 0.4108], ["N", 0.1667, 0.8333, 0.4108], ["N", 0.0, 0.0, 0.4108], ["N", 0.1667, 0.3333, 0.4108], ["N", 0.3333, 0.6667, 0.4108], ["N", 0.3333, 0.1667, 0.4108], ["N", 0.5, 0.5, 0.4108], ["N", 0.6667, 0.8333, 0.4108], ["N", 0.5, 0.0, 0.4108], ["N", 0.6667, 0.3333, 0.4108], ["N", 0.8333, 0.6667, 0.4108], ["N", 0.8333, 0.1667, 0.4108], ["Ga", 0.0, 0.5, 0.3699], ["Ga", 0.1667, 0.8333, 0.3699], ["Ga", 0.0, 0.0, 0.3699], ["Ga", 0.1667, 0.3333, 0.3699], ["Ga", 0.3333, 0.6667, 0.3699], ["Ga", 0.3333, 0.1667, 0.3699], ["Ga", 0.5, 0.5, 0.3699], ["Ga", 0.6667, 0.8333, 0.3699], ["Ga", 0.5, 0.0, 0.3699], ["Ga", 0.6667, 0.3333, 0.3699], ["Ga", 0.8333, 0.6667, 0.3699], ["Ga", 0.8333, 0.1667, 0.3699], ["N", 0.1667, 0.6667, 0.3565], ["N", 0.3333, 1.0, 0.3565], ["N", 0.1667, 0.1667, 0.3565], ["N", 0.3333, 0.5, 0.3565], ["N", 0.5, 0.8333, 0.3565], ["N", 0.5, 0.3333, 0.3565], ["N", 0.6667, 0.6667, 0.3565], ["N", 0.8333, 1.0, 0.3565], ["N", 0.6667, 0.1667, 0.3565], ["N", 0.8333, 0.5, 0.3565], ["N", 0.0, 0.8333, 0.3565], ["N", 1.0, 0.3333, 0.3565], ["H", 0.3333, 1.0, 0.3351], ["H", 0.1667, 0.1667, 0.3351], ["H", 0.3333, 0.5, 0.3351], ["H", 0.5, 0.8333, 0.3351], ["H", 0.6667, 0.6667, 0.3351], ["H", 0.6667, 0.1667, 0.3351], ["H", 0.8333, 0.5, 0.3351], ["H", 0.0, 0.8333, 0.3351], ["H", 1.0, 0.3333, 0.3351], ["Ga", 0.0038, 0.5014, 0.999], ["Ga", 0.1675, 0.8301, 0.0034], ["Ga", 0.0106, 0.0015, 0.0024], ["Ga", 0.181, 0.3394, 0.998], ["Ga", 0.3386, 0.6743, 0.0011], ["Ga", 0.3555, 0.1698, 0.0002], ["Ga", 0.5046, 0.5102, 0.0008], ["Ga", 0.6717, 0.8383, 0.9998], ["Ga", 0.504, 0.0192, 1.0], ["Ga", 0.6521, 0.3195, 0.9998], ["Ga", 0.8343, 0.6672, 0.9969], ["Ga", 0.8443, 0.1723, 0.0015], ["N", 0.1671, 0.6649, 0.0149], ["N", 0.3309, 0.9956, 0.0153], ["N", 0.1804, 0.1697, 0.0118], ["N", 0.3373, 0.5075, 0.014], ["N", 0.5074, 0.847, 0.0121], ["N", 0.5034, 0.3448, 0.0149], ["N", 0.6738, 0.674, 0.0132], ["N", 0.8433, 0.0051, 0.0135], ["N", 0.6799, 0.1702, 0.0145], ["N", 0.8285, 0.4935, 0.0104], ["N", 0.001, 0.8316, 0.0142], ["N", 0.0114, 0.3375, 0.0123], ["Ga", 0.1667, 0.6658, 0.0549], ["Ga", 0.3328, 0.9993, 0.0554], ["Ga", 0.1694, 0.168, 0.0536], ["Ga", 0.3335, 0.5004, 0.0543], ["Ga", 0.5014, 0.8356, 0.0536], ["Ga", 0.5005, 0.3353, 0.055], ["Ga", 0.6684, 0.6675, 0.0538], ["Ga", 0.8342, 0.0004, 0.0544], ["Ga", 0.6686, 0.1672, 0.055], ["Ga", 0.8325, 0.4994, 0.0527], ["Ga", 0.9993, 0.8322, 0.0547], ["Ga", 0.0026, 0.3347, 0.0537], ["N", 0.0, 0.5, 0.0678], ["N", 0.1667, 0.8333, 0.0678], ["N", 0.0, 0.0, 0.0678], ["N", 0.1667, 0.3333, 0.0678], ["N", 0.3333, 0.6667, 0.0678], ["N", 0.3333, 0.1667, 0.0678], ["N", 0.5, 0.5, 0.0678], ["N", 0.6667, 0.8333, 0.0678], ["N", 0.5, 0.0, 0.0678], ["N", 0.6667, 0.3333, 0.0678], ["N", 0.8333, 0.6667, 0.0678], ["N", 0.8333, 0.1667, 0.0678], ["Ga", 0.0, 0.5, 0.1087], ["Ga", 0.1667, 0.8333, 0.1087], ["Ga", 0.0, 0.0, 0.1087], ["Ga", 0.1667, 0.3333, 0.1087], ["Ga", 0.3333, 0.6667, 0.1087], ["Ga", 0.3333, 0.1667, 0.1087], ["Ga", 0.5, 0.5, 0.1087], ["Ga", 0.6667, 0.8333, 0.1087], ["Ga", 0.5, 0.0, 0.1087], ["Ga", 0.6667, 0.3333, 0.1087], ["Ga", 0.8333, 0.6667, 0.1087], ["Ga", 0.8333, 0.1667, 0.1087], ["N", 0.1667, 0.6667, 0.1221], ["N", 0.3333, 1.0, 0.1221], ["N", 0.1667, 0.1667, 0.1221], ["N", 0.3333, 0.5, 0.1221], ["N", 0.5, 0.8333, 0.1221], ["N", 0.5, 0.3333, 0.1221], ["N", 0.6667, 0.6667, 0.1221], ["N", 0.8333, 1.0, 0.1221], ["N", 0.6667, 0.1667, 0.1221], ["N", 0.8333, 0.5, 0.1221], ["N", 0.0, 0.8333, 0.1221], ["N", 1.0, 0.3333, 0.1221], ["Ga", 0.1667, 0.6667, 0.1631], ["Ga", 0.3333, 1.0, 0.1631], ["Ga", 0.1667, 0.1667, 0.1631], ["Ga", 0.3333, 0.5, 0.1631], ["Ga", 0.5, 0.8333, 0.1631], ["Ga", 0.5, 0.3333, 0.1631], ["Ga", 0.6667, 0.6667, 0.1631], ["Ga", 0.8333, 1.0, 0.1631], ["Ga", 0.6667, 0.1667, 0.1631], ["Ga", 0.8333, 0.5, 0.1631], ["Ga", 0.0, 0.8333, 0.1631], ["Ga", 1.0, 0.3333, 0.1631], ["N", 0.0, 0.5, 0.1765], ["N", 0.1667, 0.8333, 0.1765], ["N", 0.0, 0.0, 0.1765], ["N", 0.1667, 0.3333, 0.1765], ["N", 0.3333, 0.6667, 0.1765], ["N", 0.3333, 0.1667, 0.1765], ["N", 0.5, 0.5, 0.1765], ["N", 0.6667, 0.8333, 0.1765], ["N", 0.5, 0.0, 0.1765], ["N", 0.6667, 0.3333, 0.1765], ["N", 0.8333, 0.6667, 0.1765], ["N", 0.8333, 0.1667, 0.1765], ["Ga", 0.0, 0.5, 0.2175], ["Ga", 0.1667, 0.8333, 0.2175], ["Ga", 0.0, 0.0, 0.2175], ["Ga", 0.1667, 0.3333, 0.2175], ["Ga", 0.3333, 0.6667, 0.2175], ["Ga", 0.3333, 0.1667, 0.2175], ["Ga", 0.5, 0.5, 0.2175], ["Ga", 0.6667, 0.8333, 0.2175], ["Ga", 0.5, 0.0, 0.2175], ["Ga", 0.6667, 0.3333, 0.2175], ["Ga", 0.8333, 0.6667, 0.2175], ["Ga", 0.8333, 0.1667, 0.2175], ["N", 0.1667, 0.6667, 0.2309], ["N", 0.3333, 1.0, 0.2309], ["N", 0.1667, 0.1667, 0.2309], ["N", 0.3333, 0.5, 0.2309], ["N", 0.5, 0.8333, 0.2309], ["N", 0.5, 0.3333, 0.2309], ["N", 0.6667, 0.6667, 0.2309], ["N", 0.8333, 1.0, 0.2309], ["N", 0.6667, 0.1667, 0.2309], ["N", 0.8333, 0.5, 0.2309], ["N", 0.0, 0.8333, 0.2309], ["N", 1.0, 0.3333, 0.2309], ["H", 0.3333, 1.0, 0.2522], ["H", 0.1667, 0.1667, 0.2522], ["H", 0.3333, 0.5, 0.2522], ["H", 0.5, 0.8333, 0.2522], ["H", 0.6667, 0.6667, 0.2522], ["H", 0.6667, 0.1667, 0.2522], ["H", 0.8333, 0.5, 0.2522], ["H", 0.0, 0.8333, 0.2522], ["H", 1.0, 0.3333, 0.2522], ["O", 0.1371, 0.3221, 0.628], ["O", 0.4083, 0.3179, 0.6722], ["O", 0.7459, 0.9687, 0.7693], ["O", 0.8721, 0.0568, 0.915], ["O", 0.4289, 0.6896, 0.7998], ["Ge", 0.4458, 0.8617, 0.7323], ["O", 0.7404, 0.3031, 0.8587], ["Ge", 0.5472, 0.9804, 0.8996], ["O", 0.8073, 0.7698, 0.67], ["O", 0.9532, 0.9674, 0.6251], ["O", 0.6534, 0.0205, 0.8697], ["O", 0.3386, 0.5343, 0.9153], ["Ge", 0.235, 0.2819, 0.7708], ["Ge", 0.8302, 0.4162, 0.8869], ["O", 0.0341, 0.6709, 0.8177], ["O", 0.9462, 0.5828, 0.8758], ["O", 0.0034, 0.9845, 0.9615], ["Ge", 0.3589, 0.0834, 0.7092], ["O", 0.885, 0.2116, 0.7802], ["O", 0.343, 0.9389, 0.7262], ["O", 0.7815, 0.4133, 0.7157], ["O", 0.0898, 0.1994, 0.75], ["Ge", 0.0765, 0.4212, 0.6465], ["O", 0.5071, 0.5328, 0.9633], ["O", 0.241, 0.1307, 0.7191], ["O", 0.9057, 0.7966, 0.8468], ["O", 0.6149, 0.6172, 0.8992], ["O", 0.6453, 0.0711, 0.8152], ["O", 0.903, 0.3341, 0.6597], ["O", 0.5259, 0.2563, 0.8163], ["Ge", 0.6238, 0.3987, 0.7047], ["Ge", 0.2587, 0.1712, 0.6598], ["Ge", 0.7395, 0.1545, 0.8455], ["O", 0.335, 0.1949, 0.7734], ["Al", 0.0683, 0.0173, 0.7081], ["O", 0.492, 0.4962, 0.8218], ["O", 0.1781, 0.4929, 0.6758], ["Al", 0.3214, 0.6399, 0.6884], ["O", 0.1651, 0.3019, 0.8031], ["O", 0.48, 0.6651, 0.6747], ["Ge", 0.1806, 0.6709, 0.9493], ["O", 0.4481, 0.6734, 0.8613], ["Ge", 0.9858, 0.1906, 0.8085], ["O", 0.8662, 0.1618, 0.9611], ["Ge", 0.5723, 0.4402, 0.9014], ["O", 0.6583, 0.8064, 0.6269], ["Ge", 0.0971, 0.7308, 0.6932], ["O", 0.631, 0.7045, 0.7575], ["O", 0.0351, 0.5187, 0.9609], ["Ge", 0.8834, 0.6092, 0.7977], ["Ge", 0.9005, 0.5539, 0.7356], ["O", 0.5106, 0.507, 0.6257], ["Ge", 0.8557, 0.9925, 0.9493], ["O", 0.6454, 0.1402, 0.6743], ["Ge", 0.7412, 0.2265, 0.6446], ["O", 0.5028, 0.1685, 0.9769], ["O", 0.8024, 0.6117, 0.6226], ["Ge", 0.4972, 0.6535, 0.6399], ["O", 0.0889, 0.8763, 0.6991], ["O", 0.869, 0.6982, 0.96], ["O", 0.5345, 0.3702, 0.8677], ["O", 0.3454, 0.2073, 0.6258], ["Al", 0.5849, 0.8066, 0.7819], ["O", 0.3347, 0.6957, 0.9634], ["O", 0.7585, 0.522, 0.8238], ["O", 0.213, 0.3317, 0.9604], ["Ge", 0.4828, 0.6621, 0.8968], ["Ge", 0.5022, 0.6568, 0.8281], ["O", 0.3922, 0.9845, 0.8992], ["Al", 0.8567, 0.8532, 0.8176], ["O", 0.9592, 0.0235, 0.8071], ["O", 0.6397, 0.3006, 0.627], ["O", 0.0919, 0.8887, 0.9145], ["O", 0.5254, 0.2234, 0.7139], ["O", 0.0648, 0.5341, 0.6225], ["Ge", 0.8295, 0.1879, 0.9242], ["O", 0.0941, 0.0998, 0.6735], ["O", 0.8698, 0.7595, 0.7862], ["Ge", 0.6878, 0.0945, 0.7795], ["O", 0.9173, 0.3435, 0.9062], ["Ge", 0.7254, 0.0694, 0.696], ["O", 0.9665, 0.622, 0.6698], ["O", 0.4247, 0.3384, 0.9217], ["O", 0.5548, 0.5012, 0.716], ["O", 0.8441, 0.6726, 0.7309], ["Ge", 0.3649, 0.4355, 0.9414], ["Al", 0.8227, 0.7898, 0.7504], ["Ge", 0.8195, 0.9062, 0.6488], ["O", 0.6109, 0.1877, 0.7654], ["O", 0.1774, 0.8335, 0.8628], ["O", 0.5313, 0.8245, 0.9114], ["O", 0.6697, 0.4666, 0.6689], ["Al", 0.0212, 0.835, 0.9475], ["O", 0.8998, 0.5128, 0.771], ["Al", 0.5236, 0.3651, 0.6432], ["O", 0.92, 0.9534, 0.7325], ["Ge", 0.5267, 0.5203, 0.7511], ["O", 0.1602, 0.8173, 0.9639], ["O", 0.1692, 0.8615, 0.6265], ["Ge", 0.5831, 0.4148, 0.8334], ["Ge", 0.3132, 0.9064, 0.6473], ["O", 0.5061, 0.9049, 0.7669], ["O", 0.6488, 0.1151, 0.9238], ["O", 0.6999, 0.8644, 0.9618], ["Ge", 0.2134, 0.8563, 0.8983], ["O", 0.7173, 0.426, 0.9113], ["O", 0.0719, 0.6267, 0.7225], ["Ge", 0.008, 0.7203, 0.8513], ["O", 0.9181, 0.2138, 0.84], ["O", 0.33, 0.0478, 0.6703], ["Al", 0.9067, 0.1009, 0.749], ["O", 0.2638, 0.7743, 0.6752], ["O", 0.1963, 0.7023, 0.9135], ["Ge", 0.5133, 0.259, 0.78], ["O", 0.5828, 0.918, 0.7084], ["O", 0.6052, 0.4366, 0.7688], ["O", 0.7667, 0.1223, 0.6212], ["O", 0.8335, 0.1589, 0.7233], ["O", 0.3606, 0.6584, 0.6239], ["O", 0.35, 0.6877, 0.7235], ["O", 0.8162, 0.0212, 0.6724], ["Ge", 0.8247, 0.6305, 0.6578], ["O", 0.6751, 0.7975, 0.8163], ["O", 0.3525, 0.4522, 0.7589], ["O", 0.4648, 0.9673, 0.6281]]}, "definitions": "The barrier for holes is the channel's valence edge less the insulator's, and that for electrons is the insulator's conduction edge less the channel's. By our own rule, the glass's valence edge passes over one filled level for every 20 anions, which in oxides usually puts it 0.2 to 0.7 eV under the highest, and with nitrogen can put it further. Its conduction edge passes over up to as many empty levels that are spread over fewer than ten atoms.", "run_times": ["r²SCAN and HSE06 on the channel's crystal (4 atoms): 11 s on 16 vCPUs (Intel Xeon).", "melt, quench and vibrations of the glass with PET-MAD, 6 runs (116 atoms): 2,200 to 2,791 s each on 4 vCPUs (AMD EPYC).", "r²SCAN relaxation of the glass in the DFT code, 6 runs (116 atoms): 243 to 450 s each on 16 vCPUs (Intel Xeon).", "levels of the glass in the DFT code, once with HSE06 and twice with dielectric-dependent PBE0, 6 runs (116 atoms): 543 to 1,738 s each on 16 vCPUs (Intel Xeon).", "melt and quench of the insulator on the channel with PET-MAD, 10 runs (293 atoms): 981 to 2,770 s each on 16 vCPUs (AMD EPYC, Intel Xeon).", "r²SCAN relaxation of the stack in the DFT code, 10 runs (383 atoms): 373 to 1,180 s each on 16 vCPUs (Intel Xeon)."]}